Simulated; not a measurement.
{"formula": "YMn2Ga2C", "space_group": "P4/mmm", "property": "plasma frequency and Fermi velocity", "method": {"name": "r²SCAN", "program": "The DFT code and BoltzTraP2 26.3.1", "known_error": "In our tests on 28 metals, its plasma frequencies missed the measured ones by 13% in the median and were mostly too high, most of all in the magnets Fe and FeSn, at 1.7 and 2.6 times the measured."}, "notes": ["BoltzTraP2 interpolated the bands from 288 irreducible k-points. The sums over the Fermi surface are at 300 K, without spin–orbit coupling. The plasma frequency is Drude's, unscreened. All electrons are taken to have one mean free path λ, which isn't calculated. Correlations that make electrons heavier are left out.", "These are the figures of the magnetic order that is given, and can change much with that order.", "The remaining notes are on the crystal's structure and ground state.", "r²SCAN can give a metal moments that are too large, or that the real one lacks, and can choose the wrong order."], "values": {"plasma_frequency_eV": 3.05, "rms_fermi_velocity_1e5_m_per_s": 3.94, "resistivity_times_mean_free_path_1e-16_ohm_m2": 23.6, "lowest_plasma_frequency_eV": 2.98, "highest_plasma_frequency_eV": 3.19, "resistivity_times_mean_free_path_along_best_axis_1e-16_ohm_m2": 20.0, "resistivity_times_mean_free_path_along_worst_axis_1e-16_ohm_m2": 26.0}, "structure": {"cell": {"a": 4.035, "c": 5.551}, "sites": [["Y", "1a", 0, 0, 0], ["Mn", "2e", 0, 0.5, 0.5], ["Ga", "2h", 0.5, 0.5, 0.2172], ["C", "1b", 0, 0, 0.5]], "relaxed_in": "r²SCAN", "starting_structure": "a calculated one from the Alexandria database"}, "ground_state": {"method": "r²SCAN", "program": "dft", "energy_above_hull_meV_per_atom": 8, "magnetic_order": "antiferromagnetic"}, "notes_on_the_results": {"notes": ["The plasma frequency is 2.98 eV in the ab plane and 3.19 along c, with a root mean square of 3.05. On their own k-mesh, these sums have 0.35 states per eV and atom at the Fermi level.", "The resistivity times λ is 26.0 × 10⁻¹⁶ Ω m² in the ab plane and 20.0 along c, with a harmonic mean of 23.6."]}, "run_times": {"this_property": ["r²SCAN single point with band energies, 5 runs (12 atoms, 486 k-points, spin-polarised): from 18 s (bands at 50 k-points) to 32 s (bands at 320 k-points) on 16 vCPUs (AMD EPYC), summing to 2.0 min.", "BoltzTraP2, band interpolation and Boltzmann transport, 3 runs (12 atoms, 10 bands): from 7 s (50 irreducible k-points) to 8 s (288 irreducible k-points) on 4 vCPUs (AMD EPYC), summing to 22 s.", "Together these used 34 vCPU-minutes."]}}